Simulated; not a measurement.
{"formula": "BaZr2As2O", "space_group": "P4/mmm", "property": "relaxed structure and formation energy", "method": {"name": "r²SCAN", "program": "dft", "known_error": "On compounds other than oxides and halides in our tests, it missed measured formation enthalpies by 0.06 eV per atom and volumes by 1.6% on average. Its competing phases and elements may have used any of our builds. Put on one zero, their energies agreed within 0.13 meV per atom in nine of ten, but about one magnetic run in fifty ended in another state."}, "notes": ["A learned potential took the relaxation's first steps, and DFT finished it. No distortion of lower symmetry was looked for, except any that an order of spins or orbitals brings, so the crystal may be unstable against one.", "The hull is built from a list of measured and predicted phases of these elements, in the same method. Most of those were relaxed by a learned potential and then loosely by DFT, which in a few left the potential's cell as it was.", "In our tests the cohesive energies of 22 transition metals missed by 0.4 eV per atom on average, and a compound carries its elements' errors in proportion.", "The states at the Fermi level are averaged over about 0.1 eV.", "The formation energy is relative to bcc Ba, ω-Zr (lower in r²SCAN than its usual form), black As (not its usual form) and O₂ molecules.", "Our list of phases has no other structure of this formula, so none was compared."], "structure": {"cell": {"a": 4.304, "c": 7.486}, "sites": [["Ba", "1a", 0, 0, 0], ["Zr", "2e", 0, 0.5, 0.5], ["As", "2h", 0.5, 0.5, 0.25], ["O", "1b", 0, 0, 0.5]], "relaxed_in": "r²SCAN", "before_relaxation": {"source": "a calculated one from the Alexandria database", "space_group": "P4/mmm", "cell": {"a": 4.344, "c": 7.464}, "sites": [["Ba", "1a", 0, 0, 0], ["Zr", "2e", 0, 0.5, 0.5], ["As", "2h", 0.5, 0.5, 0.2482], ["O", "1b", 0, 0, 0.5]]}}, "values": {"formation_energy_eV_per_atom": -1.85, "energy_above_hull_meV_per_atom": 100, "cohesive_energy_eV_per_atom": 5.52, "band_gap_eV": 0.0, "states_at_fermi_level_per_eV_per_atom": 0.41, "unenhanced_sommerfeld_coefficient_mJ_per_K2_per_mol_of_atoms": 0.96, "density_g_per_cm3": 5.81, "volume_Å3_per_atom": 23.12, "magnetic_order": "none", "dimensions_of_bonding": 3, "is_polar": false, "nearest_neighbours_Å": {"Zr–O": 2.15, "Zr–As": 2.85, "Ba–As": 3.57}, "neighbours": {"Ba": "8 As at 3.57 Å [BaAs₈ cube]", "Zr": "2 O at 2.15 Å (180° apart), 4 As at 2.85 Å and 4 Zr at 3.04 Å [ZrO₂As₄ octahedron, angles 82 to 98°]", "As": "4 Zr at 2.85 Å and 4 Ba at 3.57 Å", "O": "4 Zr at 2.15 Å"}, "shortest_distances_of_other_pairs_Å": {"Ba–O": 3.74}, "lowest_mixture_of_other_formulas": [{"formula": "ZrAs", "space_group": "P6_3/mmc", "share_of_atoms": 0.333, "formation_energy_eV_per_atom": -1.332, "structure_is_from": "the Materials Project"}, {"formula": "BaZrO3", "space_group": "Pm-3m", "share_of_atoms": 0.278, "formation_energy_eV_per_atom": -3.596, "structure_is_from": "the Materials Project"}, {"formula": "Ba4ZrAs4", "space_group": "P4_2/nmc", "share_of_atoms": 0.25, "formation_energy_eV_per_atom": -1.364, "structure_is_from": "Alexandria"}, {"formula": "Zr3As2", "space_group": "Pnma", "share_of_atoms": 0.139, "formation_energy_eV_per_atom": -1.201, "structure_is_from": "the Materials Project"}], "energy_above_that_mixture_meV_per_atom": 100}, "notes_on_the_results": {"notes": ["Through its 8 As, Ba shares faces with 4 Ba, edges with 4 Ba and 8 Zr, and corners with 16 Zr. Through its 4 As and 2 O, Zr shares faces with 4 Zr, edges with 4 Ba and 2 Zr, and corners with 8 Ba and 2 Zr (Zr–O–Zr 180°).", "No lower state came from starting with parallel or opposed spins. The first, coarse run had moments, which died in the relaxation."]}, "run_times": {"relaxation_and_ground_state": ["The learned potential PET-MAD, first guess at the structure, which DFT may not use (6 atoms): 9 s on 4 vCPUs (Intel Xeon).", "r²SCAN single point, 12 runs: from 4 s (6 atoms, 216 k-points, light settings) to 65 s (12 atoms, 108 k-points, spin-polarised, light settings) on 4 vCPUs, summing to 3.6 min.", "r²SCAN relaxation, 2 runs (6 atoms, 294 k-points, spin-polarised, 6 steps): 6 to 15 s each on 16 vCPUs.", "r²SCAN single point with band energies (6 atoms, 384 k-points, bands at 165 k-points): 29 s on 4 vCPUs (Intel Xeon).", "Together these used 22 vCPU-minutes."]}}